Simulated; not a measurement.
{"formula": "Fe2IrO6", "space_group": "P4_2/mnm", "property": "relaxed structure and formation energy", "method": {"name": "r²SCAN+U (U = 2.5 eV on Fe)", "program": "Our DFT code, and our DFT code for spin–orbit coupling, in r²SCAN's locally collinear form", "known_error": "On oxides and halides with a U in our tests, it missed measured formation enthalpies by 0.03 eV per atom and volumes by 1% on average. Its competing phases and elements may have used any of our builds. Put on one zero, their energies agreed within 0.13 meV per atom in nine of ten, but about one magnetic run in fifty ended in another state."}, "notes": ["A learned potential took the relaxation's first steps, and DFT finished it. No distortion of lower symmetry was looked for, except any that an order of spins or orbitals brings, so the crystal may be unstable against one.", "The values with spin–orbit coupling rest on a further run, with no atom moved and the spins started along c. All the others leave it out. In our tests on six compounds, our DFT code and VASP differed by 0.01 eV per atom on average in the coupling's effect on the formation energy.", "The hull is built from a list of measured and predicted phases of these elements, in the same method. Most of those were relaxed by a learned potential and then loosely by DFT, which in a few left the potential's cell as it was.", "The energies of the metals with a U, and of O₂, F₂ and Cl₂, each have a shift that is fitted to measured formation enthalpies.", "The states at the Fermi level are averaged over about 0.1 eV.", "A label such as O1 counts that element's sites, in the structure's order.", "The formation energy is relative to Fe's fitted energy, fcc Ir and O₂'s fitted energy.", "The magnetic orders were compared without spin–orbit coupling, which is strong on Ir, and can change which is lowest.", "r²SCAN+U can choose the wrong magnetic order, or give one to a crystal that really has none."], "caution": "Some of these results are doubtful; see the notes after them.", "values": {"formation_energy_eV_per_atom": -1.282, "energy_above_hull_meV_per_atom": 25, "band_gap_eV": 0.0, "states_at_fermi_level_per_eV_per_atom": 0.39, "unenhanced_sommerfeld_coefficient_mJ_per_K2_per_mol_of_atoms": 0.92, "density_g_per_cm3": 7.06, "volume_Å3_per_atom": 10.46, "magnetic_order": "antiferromagnetic", "kind_of_order_is_decided_in_this_method": true, "net_moment_μB_per_formula_unit": 0.0, "formation_energy_with_spin_orbit_eV_per_atom": -1.293, "band_gap_with_spin_orbit_eV": 0.0, "states_at_fermi_level_with_spin_orbit_per_eV_per_atom": 0.42, "dimensions_of_bonding": 3, "is_polar": false, "nearest_neighbours_Å": {"Ir–O": 1.88, "Fe–O": 1.95}, "neighbours": {"Fe": "6 O (2 at 1.95, 2 at 2.00 and 2 at 2.02 Å) [FeO₆ octahedron, angles 78 to 100°]", "Ir": "6 O (2 at 1.88 and 4 at 1.95 Å) [IrO₆ octahedron, angles 81 to 99°]", "O1": "1 Ir at 1.88 Å and 2 Fe at 2.02 Å", "O2": "1 Ir at 1.95 Å and 2 Fe at 1.95 and 2.00 Å"}, "shortest_distances_of_other_pairs_Å": {"Fe–Ir": 3.04, "Fe–Fe": 3.05}, "lowest_mixture_of_other_formulas": [{"formula": "FeIr2O6", "space_group": "P4_2/mnm", "share_of_atoms": 0.5, "formation_energy_eV_per_atom": -1.194, "structure_is_from": "our own calculations"}, {"formula": "Fe2O3", "space_group": "R-3c", "share_of_atoms": 0.417, "formation_energy_eV_per_atom": -1.703, "structure_is_from": "the Materials Project"}, {"formula": "O2", "share_of_atoms": 0.083}], "energy_above_that_mixture_meV_per_atom": 25}, "structure": {"cell": {"a": 4.54, "c": 9.13}, "sites": [["Fe", "4e", 0, 0, 0.3329], ["Ir", "2a", 0, 0, 0], ["O", "4f", 0.2933, 0.2933, 0], ["O", "8j", 0.3038, 0.3038, 0.3374]], "relaxed_in": "r²SCAN+U (U = 2.5 eV on Fe)", "before_relaxation": {"source": "a guess, made by putting other elements into another crystal's structure, and relaxing or resizing it with learned potentials", "space_group": "P4_2/mnm", "cell": {"a": 4.348, "c": 8.883}, "sites": [["Fe", "4e", 0, 0, 0.3343], ["Ir", "2a", 0, 0, 0], ["O", "4f", 0.312, 0.312, 0], ["O", "8j", 0.3001, 0.3001, 0.3264]]}}, "notes_on_the_results": {"notes": ["Through its 6 O, Fe shares edges with 1 Fe and 1 Ir, and corners with 4 Fe (Fe–O–Fe 128°) and 4 Ir. Through its 6 O, Ir shares edges with 2 Fe, and corners with 8 Fe.", "Learned potentials relaxed some other structures of this formula and put them higher, and DFT didn't calculate them, so one may still be lower.", "Occupations of the d shells' natural orbitals, out of 1 for each spin, with U = 2.5 eV on Fe: Fe, majority 1.00, 0.99 × 2, 0.98, 0.95 and minority 0.28, 0.26, 0.13, 0.11, 0.06.", "The electrons with a U may settle in several states, and this is the lowest that a search found in this cell.", "The crystal comes out as a metal with its U, which suits insulators: a U favours moments, and an order of charges or orbitals that would open a gap can be missed.", "That build's U acts on slightly different orbitals, and its runs started from the ground state's moments, but not from its filling of the orbitals. Of the runs with and without the coupling, our DFT code warned, as it usually does for a metal with a U, that a state with another order of spins, orbitals or charges may be lower and have a gap.", "With spin–orbit coupling, Ir's spin density can point many ways within each atom, and r²SCAN has no unique form for that. The run with it takes the locally collinear form, which follows the spin's direction at each point. The gap and Ir's spin can depend strongly on that choice, and on the code. The projected form, which is our DFT code's default and takes only the spin along one axis, tends to give narrower gaps, and the multicollinear form wider ones. None is known to be the most accurate. We haven't tested this form's energies or densities of states against another code."]}, "run_times": {"relaxation_and_ground_state": ["The learned potential PET-OMat, first guess at the structure, which DFT may not use (18 atoms): 10 s on 4 vCPUs (AMD EPYC).", "Our DFT code, r²SCAN+U single point (18 atoms, 75 k-points, spin-polarised): 44 s on 4 vCPUs (AMD EPYC).", "Our DFT code, r²SCAN+U single point, 5 runs (18 atoms, 150 k-points, spin-polarised, light settings): 12 to 25 s each on 16 vCPUs (AMD EPYC), summing to 90 s.", "Our DFT code, r²SCAN+U search for the lowest filling of the orbitals, 3 runs (18 atoms, spin-polarised, light settings): from 10 s (16 k-points) to 37 s (18 k-points) on 4 vCPUs (AMD EPYC), summing to 61 s.", "Our DFT code, r²SCAN+U single point, 10 runs (18 atoms): from 12 s (150 k-points, light settings) to 36 s (150 k-points, spin-polarised, light settings) on 4 vCPUs (AMD EPYC), summing to 3.1 min.", "Our DFT code, r²SCAN+U single point, 16 runs (spin-polarised): from 8 s (18 atoms, 256 k-points, light settings) to 59 s (72 atoms, 64 k-points, light settings) on 16 vCPUs (AMD EPYC), summing to 4.7 min.", "Our DFT code, r²SCAN+U relaxation, 5 runs (spin-polarised): from 17 s (18 atoms, 192 k-points, 5 steps) to 58 s (36 atoms, 108 k-points, 6 steps) on 16 vCPUs (AMD EPYC), summing to 2.5 min.", "Our DFT code, r²SCAN+U single point with band energies (18 atoms, 486 k-points, bands at 199 k-points, spin-polarised): 34 s on 16 vCPUs (AMD EPYC).", "Our DFT code, r²SCAN+U single point (18 atoms, 128 k-points, with the density of states on a finer mesh, spin-polarised): 5.5 min on 4 vCPUs (Intel Xeon).", "Our DFT code, r²SCAN+U+SOC single point (18 atoms, 128 k-points, with the density of states on a finer mesh): 12 min on 4 vCPUs (Intel Xeon).", "Together these used 3.9 vCPU-hours."]}}